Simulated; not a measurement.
{"formula": "Ca3MnP3", "space_group": "Imm2", "property": "Bader charges", "method": {"name": "r²SCAN, with Bader's analysis of the density", "program": "our DFT code", "known_error": "In our tests on over 100 crystals, our DFT code's and VASP's mean charges of an element differed by 0.01 e in the median, and by about 0.3 e at most, in perchlorates, where our DFT code's match a calculation with all the electrons."}, "notes": ["Sites are numbered by element in the order of the structure's list, and are given only where an element's atoms differ by 0.05 e or more.", "A Bader charge is not an oxidation state: in a salt it's usually smaller, and in an alloy it also counts how the atoms share the space.", "Our own script averages the atoms' charges, and gives any maximum of the density on a bond between two like atoms of a non-metal or metalloid to those atoms.", "Electrons between the atoms, as in an electride, count as an atom's unless the density has a maximum there.", "The remaining notes are on the crystal's structure and ground state.", "r²SCAN can give a metal moments that are too large, or that the real one lacks, and can choose the wrong order."], "values": {"mean_charges_e": {"Ca": 1.43, "Mn": 0.74, "P": -1.68}, "charges_of_unlike_sites_e": {"P1": -1.52, "P2": -1.76}, "mean_basin_volumes_Å3": {"Ca": 14.4, "Mn": 12.9, "P": 35.3}}, "structure": {"cell": {"a": 4.204, "b": 12.749, "c": 6.049}, "sites": [["Ca", "2a", 0, 0, 0], ["Ca", "4d", 0, 0.3049, 0.1362], ["Mn", "2b", 0, 0.5, 0.8473], ["P", "2a", 0, 0, 0.5331], ["P", "4d", 0, 0.3488, 0.6211]], "relaxed_in": "r²SCAN", "starting_structure": "a calculated one from the Open Quantum Materials Database"}, "ground_state": {"method": "r²SCAN", "program": "our DFT code", "energy_above_hull_meV_per_atom": 89, "magnetic_order": "ferromagnetic"}, "run_times": {"this_property": ["Our DFT code, r²SCAN single point with Bader charges (7 atoms, 576 k-points, spin-polarised): 35 s on 16 vCPUs (AMD EPYC)."]}}